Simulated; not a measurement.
{"formula": "HgIn4P4S", "space_group": "R3m", "property": "piezoelectric response", "method": {"name": "r²SCAN+rVV10, from the Berry phases and stresses of strained cells, the Born charges and the vibrations at Γ, at 0 K, with the response to a field in r²SCAN", "program": "dft", "known_error": "In our tests of r²SCAN on three crystals like wurtzite, d₃₃ was 2 to 20% from the measured one, and a soft crystal's coefficients, or those whose electrons' and atoms' parts largely cancel, can be much further off."}, "notes": ["The coefficients are the independent ones of one domain, in Voigt's notation, with x along a and y in the plane of a and b. e is for a held strain, and d for a free crystal.", "The values leave out spin–orbit coupling.", "The remaining notes are on the crystal's structure and ground state.", "Without spin–orbit coupling, a narrow gap in r²SCAN+rVV10 of a compound of Sb, Te, Hg or Tl can be too wide as well as too narrow."], "caution": "Some of these results are doubtful; see the notes after them.", "values": {"largest_longitudinal_e_C_per_m2": 0.27, "largest_longitudinal_d_pC_per_N": 2.4, "largest_shear_d_pC_per_N": 3.1, "size_of_hydrostatic_d_pC_per_N": 1.5, "largest_longitudinal_g_mV_m_per_N": 20.5, "largest_thickness_coupling_k2_percent": 0.5, "largest_shear_thickness_coupling_k2_percent": 0.3, "largest_clamped_film_e31f_C_per_m2": 0.16, "largest_harvesting_figure_GPa": 0.2, "e_C_per_m2": {"e15": -0.08, "e22": -0.07, "e31": 0.03, "e33": 0.27}, "d_pC_per_N": {"d15": -2.6, "d22": -0.6, "d31": -0.5, "d33": 2.4}, "elastic_constants_GPa": {"C11": 114, "C12": 47.0, "C13": 42.3, "C33": 127, "C44": 25.6, "C14": -10.6}}, "structure": {"cell": {"a": 4.158, "c": 51.099}, "sites": [["Hg", "3a", 0, 0, 0], ["In", "3a", 0, 0, 0.1974], ["In", "3a", 0, 0, 0.3976], ["In", "3a", 0, 0, 0.5969], ["In", "3a", 0, 0, 0.7975], ["P", "3a", 0, 0, 0.0481], ["P", "3a", 0, 0, 0.2474], ["P", "3a", 0, 0, 0.4477], ["P", "3a", 0, 0, 0.8475], ["S", "3a", 0, 0, 0.6455]], "relaxed_in": "r²SCAN+rVV10", "starting_structure": "a calculated one, made by putting other elements into a structure from the Materials Project or the Crystallography Open Database and relaxing it with the learned potential PET-OMat"}, "ground_state": {"method": "r²SCAN+rVV10", "program": "dft", "energy_above_hull_meV_per_atom": 26, "magnetic_order": "none"}, "notes_on_the_results": {"notes": ["The longitudinal e is largest in size along c, at +0.27 C/m². Of that, −0.86 comes from the electrons with the atoms held, and +1.13 from the atoms' shifts, to which the vibration at 288 cm⁻¹ (50% P, 28% S and 20% In, by kinetic energy) gives +1.08.", "A plate's most nearly longitudinal thickness vibration has a coupling k² of up to 0.5%, with the plate's normal along c. Along it, the static permittivity with the cell held is 13.1, and the stiffness against stretching is 127 GPa. A shear thickness vibration's k² is up to 0.3%, with the normal along (x, y, z) = (0.00, 0.58, 0.81). Its motion is along (x, y, z) = (0.00, 0.82, −0.57), with an e of 0.12 C/m² in size and a stiffness at zero field of 41.1 GPa. The static permittivity along that normal is 13.8.", "In a film that its substrate holds in the plane, the transverse coefficient e₃₁,f, which is the charge on its faces for a stretch in the plane, is up to 0.16 C/m² in size, with the film's normal along (x, y, z) = (0.00, −0.82, 0.57). With that normal, e₃₁,f is +0.16 C/m² for a stretch along (x, y, z) = (0.00, 0.57, 0.82), against −0.06 for one across that. Of the +0.16, −0.80 comes from the electrons with the atoms held, and +0.96 from the atoms' shifts. The harvesting figure e₃₁,f²/ε is up to 0.2 GPa, with the normal along (x, y, z) = (0.00, −0.81, 0.58), where the film's relative permittivity is 14.4.", "In size, the largest longitudinal d is 2.4 pC/N, along c. The largest voltage coefficient g of a plate with electrodes on its faces, which is d over the free crystal's permittivity, both along its normal, is 20.5 mV m/N, along c. The largest shear coefficient of any cut is 3.1 pC/N in size, with the field along (x, y, z) = (0.00, 0.53, 0.85), and the shear in a plane that contains the field. The hydrostatic coefficient, which is the polarisation that an equal pressure on all sides gives, is 1.5 pC/N in size. For a field along the polar axis, in whichever sense gives the larger result, the least of the three principal strain coefficients is −0.5 pC/N. That is no further from zero than its error of 0.8 pC/N, so its sign isn't settled.", "The electrons' and the atoms' parts largely cancel, so e and the figures that follow from it are rough."]}, "run_times": {"this_property": ["r²SCAN+rVV10 finite-difference Γ-point phonons with their ground state (10 atoms, 196 k-points): 78 s on 16 vCPUs (AMD EPYC).", "r²SCAN DFPT permittivity and Born charges with their ground state (10 atoms, 196 k-points, further k-points of its own for the field's response): 1.8 min on 16 vCPUs (AMD EPYC).", "r²SCAN+rVV10 single point with Berry-phase polarisation, 5 runs (10 atoms, 11×11×11 k-mesh): 56 s to 2.6 min each on 16 vCPUs (AMD EPYC), summing to 11 min.", "Together these used 3.7 vCPU-hours."]}}